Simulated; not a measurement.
{"formula": "Zr5Ti7O24", "space_group": "P2", "property": "effective masses", "method": {"name": "r²SCAN without spin–orbit coupling or phonons, as the bare bands' conductivity masses, averaged over each edge's carriers at 300 K", "program": "The DFT code and BoltzTraP2 26.3.1"}, "notes": ["A carrier's mass is the harmonic mean over directions.", "The distance to the next band is the least at one k-point, among the states within 0.1 eV of the edge.", "Values are capped at 50 mₑ. A heavier mass is only rough, and the interpolation's noise can make it far too light.", "The remaining notes are on the crystal's structure and ground state.", "In a wide-gap oxide of Ti, V, Nb, Ta, Mo or W, the gap in r²SCAN is typically 0 to 15% below the measured edge of absorption, by our tests."], "caution": "Some of these results are doubtful; see the notes after them.", "structure": {"cell": {"a": 4.804, "b": 5.488, "c": 14.972, "beta": 92.28}, "sites": [["Zr", "1a", 0, 0, 0], ["Zr", "1b", 0, 0.4078, 0.5], ["Zr", "1c", 0.5, 0.4903, 0], ["Zr", "2e", 0.0207, 0.9733, 0.3349], ["Ti", "1d", 0.5, 0.8621, 0.5], ["Ti", "2e", 0.024, 0.382, 0.1716], ["Ti", "2e", 0.4742, 0.5033, 0.6698], ["Ti", "2e", 0.4783, 0.8814, 0.834], ["O", "2e", 0.1919, 0.3035, 0.9349], ["O", "2e", 0.197, 0.0775, 0.7815], ["O", "2e", 0.2201, 0.2861, 0.6152], ["O", "2e", 0.2209, 0.5853, 0.7682], ["O", "2e", 0.2464, 0.0836, 0.4479], ["O", "2e", 0.2574, 0.3019, 0.276], ["O", "2e", 0.2423, 0.7638, 0.5922], ["O", "2e", 0.2741, 0.0939, 0.1084], ["O", "2e", 0.2714, 0.588, 0.113], ["O", "2e", 0.2812, 0.7942, 0.9378], ["O", "2e", 0.2915, 0.5891, 0.4279], ["O", "2e", 0.3386, 0.8048, 0.2728]], "relaxed_in": "r²SCAN", "starting_structure": "a calculated one from the Alexandria database"}, "values": {"electron_mass_mₑ": 8.7, "electron_masses_by_direction_mₑ": {"at 4° from a": 3.4, "at 4° from the normal to the ab plane": 28, "along b": "over 50"}, "electron_density_of_states_mass_mₑ": 8.7, "effective_density_of_conduction_states_at_300_K_per_cm3": 6.4e+20, "conduction_bottom_at": "Γ", "distance_to_the_next_conduction_band_eV": 0.0, "hole_mass_mₑ": 2.1, "hole_masses_by_direction_mₑ": {"at 31° from the normal to the bc plane": 1.8, "at 13° from [10−1]": 2.1, "along b": 2.7}, "hole_density_of_states_mass_mₑ": 2.0, "effective_density_of_valence_states_at_300_K_per_cm3": 6.9e+19, "valence_top_at": "Γ", "distance_to_the_next_valence_band_eV": 0.0}, "ground_state": {"method": "r²SCAN", "program": "dft", "energy_above_hull_meV_per_atom": 27, "magnetic_order": "none"}, "notes_on_the_results": {"notes": ["Electrons, whose edge lies at Γ: 3.43 mₑ at 4° from a, 27.5 at 4° from the normal to the ab plane and 63 along b, with a harmonic mean of 8.72. Their density-of-states mass, with all bands and valleys, is 8.70 mₑ. At the edge's own wavevector, the next band lies 0.07 eV higher. Among the states within 0.1 eV of the edge, that vertical distance falls to zero.", "The remaining notes are on the crystal's structure and ground state.", "Another structure of this formula, one from the Materials Project in space group Pc, lies 13 meV per atom below the crystal."], "on_the_method": {"known_error": "We have no test on bands as narrow as its electrons', whose masses depend strongly on the functional, and whose real carriers often hop as small polarons, while in our tests the holes' masses of nine semiconductors were 13% off HSE06's."}}, "run_times": {"this_property": ["r²SCAN single point with band energies, 5 runs (36 atoms, 24 k-points): from 30 s (bands at 45 k-points) to 1.9 min (bands at 320 k-points) on 16 vCPUs (AMD EPYC), summing to 6.7 min.", "r²SCAN single point with band energies (36 atoms, 24 k-points, bands at 5 k-points): 28 s on 4 vCPUs (AMD EPYC).", "BoltzTraP2, band interpolation and Boltzmann transport (36 atoms, 18 bands, 338 irreducible k-points): 36 s on 4 vCPUs (AMD EPYC).", "Together these used 1.9 vCPU-hours."]}}